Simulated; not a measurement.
{"title": "H₂O adding across the Si–N back bond (to *NH) of (*N)₂(*NH)Si(OH), with a neighbouring group of the surface as the proton's relay, on amorphous Si₃N₄ with 4.3 NH₂ and 4.3 NH per nm², at site 2", "sort": "addition across a back bond", "process": "chemical etching, by neutral molecules or atoms in a vacuum, with no ions, light or solvent", "equation": "(*N)₂(*NH)Si(OH) + H₂O(g) → (*N)₂Si(OH)₂···*NH₂", "notation": "A star marks an atom that is bound to the rest of the solid, a dot a dangling bond, and (g) one molecule or atom in the gas.", "surface": "amorphous Si₃N₄ with 4.3 NH₂ and 4.3 NH per nm². On the reacting Si atom, OH took the place of NH₂. The values are those of this slab's site 2 alone, and a glass's other sites can differ widely, even with the same formula.", "molecules": ["H₂O, water"], "series": [{"series": "A molecule breaks one of a surface atom's bonds (the etchant: H₂O; the surface: amorphous Si₃N₄ with 4.3 NH₂ and 4.3 NH per nm²; the site: 2; the bond: to *NH (a back bond); the atom's end groups: (OH); the atom's bonds to the solid: 3)", "what_changes": "the proton's relay", "here": "a group of the surface"}, {"series": "A molecule breaks one of a surface atom's bonds (the etchant: H₂O; the proton's relay: a group of the surface; the surface: amorphous Si₃N₄ with 4.3 NH₂ and 4.3 NH per nm²; the site: 2; the atom's end groups: (OH); the atom's bonds to the solid: 3; the kind of bond: one to the solid)", "what_changes": "the bond", "here": "to *NH (a back bond)"}, {"series": "A molecule breaks one of a surface atom's bonds (the etchant: H₂O; the proton's relay: a group of the surface; the atom's end groups: (OH); the atom's bonds to the solid: 3; the kind of bond: one to the solid)", "what_changes": "the surface and its site, and where an atom has unlike bonds the one that breaks", "here": "amorphous Si₃N₄ with 4.3 NH₂ and 4.3 NH per nm²; site 2; (*N)₂(*NH)Si(OH); bond to *NH (a back bond)"}, {"series": "A molecule breaks one of a surface atom's bonds (the etchant: H₂O; the proton's relay: a group of the surface; the surface: amorphous Si₃N₄ with 4.3 NH₂ and 4.3 NH per nm²; the site: 2; the atom's end groups at first: (OH); the kind of bond: one to the solid; the earlier steps' gas: H₂O)", "what_changes": "the number of earlier steps on that atom, and where an atom has unlike bonds the one that breaks", "here": "0, (*N)₂(*NH)Si(OH), bond to *NH (a back bond)"}], "method": {"slab": "The slab was cut from a glass that learned NEP potentials quenched from the melt, and that r²SCAN+rVV10 relaxed to zero stress. Its lower part is held, and the cut bonds there are capped with H. The learned PET-MAD-S 1.6 annealed both the glass and the slab's top, and r²SCAN+rVV10 then chose among several forms. For this record DFT relaxed all but the 39 held atoms of the slab's 104 (Si₃₁N₄₅H₂₇O), in a periodic cell of 10.73 by 10.87 Å at 87° (1.16 nm²) that is 25 Å high. The cell's sides and the held atoms' places were set beforehand, with our DFT code, another plane-wave PAW code.", "dft": "Plane-wave PAW DFT in VASP 6.6.1, with a cutoff of 500 eV, the Γ point alone, Gaussian smearing of 0.01 eV and a dipole correction. Each gas is one molecule in a box, at the same cutoff. The PAW datasets are VASP's H_GW, N_GW_new, O_GW_new and Si, whose projectors are applied in real space on slabs. Structures were converged on r²SCAN+rVV10's own forces, to 0.03 eV/Å unless a doubt says otherwise, by our optimiser, in which a learned potential only chooses the next point. Each energy is then a single point from a fresh start, with its total moment held at a whole number. Where a closed shell on a slab had orbitals that polarise easily, or a narrow gap, a start with opposed moments was tried too, and a triplet if that won, if the gap was narrow or, in r²SCAN+rVV10, if one atom had filled and empty levels close together. A molecule with a small gap was tried at other total moments. Other methods began from r²SCAN+rVV10's moments, and on a slab kept an open shell's total. The lowest state is given, and that search can miss a lower one. The values in HSE06-D3(BJ), rev-vdW-DF2 and RPBE are such single points on r²SCAN+rVV10's structures, and not those methods' own minima or saddles. RPBE has no dispersion term, so can put a state that dispersion binds, as it does a large adsorbed molecule, far too high. Short launches in RPBE start each run, seed its spins, and print the charges of r²SCAN+rVV10's orbitals, which they then hold still. Their energies and forces, of which VASP can warn, aren't used. HSE06's exact exchange is on VASP's coarser grid (PRECFOCK = Fast), which by an estimate puts about 1% of such cases off by 0.02 to 0.05 eV, or over 10% of a small value.", "search": "Paths were searched with the potential PET-MAD (PET-MAD-S 1.6, learned from r²SCAN without spin), with D3(BJ) added. From 2 choices of reacting atoms it relaxed 176 poses with the bonds half made, tried to climb from 30 of them to saddles, and drove the bonds from 42 other starts, and found 3 paths, repeats included. One of the lowest paths was then tried in DFT. Each saddle has a negative curvature in DFT, and was followed down on both sides. A lower path, or another reaction altogether, may exist. Any barrier between the gas and the path's start wasn't searched for in DFT. Beside those counts, a second search from 35 new starts, with another learned potential, offered DFT no further path. The lowest product was also sought by a second search, from new starts. Paths were only sought at the bonds that have a relay nearby, but products at any of the site's like bonds.", "zero_point_terms": "They are harmonic, from the vibrations of 15 atoms at and around the reacting bonds, with all the others held. DFT's are from central differences of 0.03 Å, which soften the turning of an X–H, so that a free H₂'s or HF's reads up to about 200i cm⁻¹. "}, "known_errors": ["Where 17 saddles from the same search were set against experiments, mostly for small molecules on silicon and metals, r²SCAN+rVV10's energy from the gas was off by 0.38 eV on average (70% of their mean size), and too low in 16. Against seven measured activation energies of eliminations from silanes, halodisilanes and germanes in the gas, r²SCAN+rVV10 with zero-point terms was off by 0.18 eV on average (8%), and missed our mark on the changes between like reactions (0.28 eV off, or about 100% of their mean size). On those molecules ωB97M-V (7%) and CCSD(T) (5%) met our marks. The highest step of one atom's removal didn't predict the measured activation energies of eight whole etches of Si and SiO₂, and missed our mark. Three of those, all by halogens or their atoms, had a stage for which no path to a stable product was found, and the other five were off by 0.8 eV on average (about 80%). These checks, and any counts of repeated searches, are from calculations in our DFT code, another code. The quickest 26 of 28 steps that were searched afresh in both codes had the same sort of outcome, though in one a search found only a part of the path. Their r²SCAN+rVV10 barriers and other energies differed by a mean 0.018 eV (under 2%), and by at most 0.05 eV but for two reaction energies (0.13 and 0.28 eV), whose searches probably found different products. The other 2 weren't compared.", "In a random 44 steps with a whole barrier, a harder search from another seed moved that by a mean 0.04 eV (3%), and lowered no highest saddle by over 0.05 eV, but in two it found only a barrier 0.3 or 0.5 eV (5 or 48%) higher. Of eight with a partial or stray path, it lowered one by 1.05 eV (75% of those barriers' mean). Of 11 with no barrier, it gave a saddle in one. ", "Energies are electronic ones, extrapolated to no smearing, with no zero-point, thermal or entropy terms and no spin–orbit coupling. They hold for this slab and coverage, and the slab's size wasn't varied for this case."], "doubts": ["This is one patch of 1.2 nm² of one glass, whose sites differ from each other and from other patches'. Its top has tetrahedra that share an edge, which may be unusually reactive.", "Some of these results are doubtful; see the notes after them."], "reacting_bonds": {"mechanism_searched": "The reacting Si atom gains OH, and its N gains H. The proton goes by way of a neighbouring group of the surface, which takes it and gives up one of its own. The learned potential found no product in which those two stay apart, so they may keep a dative bond (···).", "site_and_mechanism": "by a relay", "bonds_to_form": ["Si62–O105", "N91–H106", "N68–H92"], "bonds_to_break": ["O105–H106", "N91–H92"], "bonds_free_to_break_or_stay": ["Si62–N68"]}, "outcome": "Two saddles were found on the path.", "values": [{"quantity": "barrier, with further reactions", "definition": "The energy of saddle 2 less that of the adsorbed complex. It's the path's largest rise from a minimum to a later saddle. The path itself starts 0.21 eV above the latter, and no barrier between those two was calculated. It isn't that of the equation as written, since other bonds have changed too (in saddle 2, N48–Si62 parted or parting).", "eV": {"r²SCAN+rVV10": 2.63, "HSE06-D3(BJ)": 2.79, "rev-vdW-DF2": 2.46, "RPBE": 2.55}, "agreement": "The slab's 3 methods with dispersion span 0.33 eV, or 13% of r²SCAN+rVV10's value.", "zero_point_term_to_add_eV": {"r²SCAN+rVV10": -0.04}}, {"quantity": "saddle's energy from the gas, with further reactions", "definition": "The energy of saddle 2 less that of the reactants apart. It's negative where the saddle lies below the gas's level. It isn't that of the equation as written, since other bonds have changed too (in saddle 2, N48–Si62 parted or parting).", "eV": {"r²SCAN+rVV10": 1.87, "HSE06-D3(BJ)": 2.04, "rev-vdW-DF2": 1.75, "RPBE": 2.27}, "agreement": "The slab's 3 methods with dispersion agree on the sign, and span 0.29 eV, or 16% of r²SCAN+rVV10's value. RPBE, without dispersion, has the same sign as r²SCAN+rVV10.", "zero_point_term_to_add_eV": {"r²SCAN+rVV10": 0.06}}, {"quantity": "reverse barrier, with further reactions", "definition": "The energy of saddle 2 less that of the path's end. It's the largest such rise on the way back from the path's end. It isn't that of the equation as written, since other bonds have changed too (in saddle 2, N48–Si62 parted or parting; in the path's end, Si46–N55 and N48–Si62 parted).", "eV": {"r²SCAN+rVV10": 4.4, "HSE06-D3(BJ)": 4.4, "rev-vdW-DF2": 4.08, "RPBE": 4.36}, "agreement": "The slab's 3 methods with dispersion span 0.32 eV, or 7% of r²SCAN+rVV10's value.", "zero_point_term_to_add_eV": {"r²SCAN+rVV10": -0.06}}, {"quantity": "adsorption energy", "definition": "The energy of the adsorbed complex less that of the reactants apart. It's negative where the gas binds, before it reacts. Only places near the reacting sites were searched.", "eV": {"r²SCAN+rVV10": -0.76, "HSE06-D3(BJ)": -0.75, "rev-vdW-DF2": -0.71, "RPBE": -0.29}, "agreement": "The slab's 3 methods with dispersion agree on the sign, and span 0.05 eV, or 7% of r²SCAN+rVV10's value. RPBE, without dispersion, has the same sign as r²SCAN+rVV10.", "zero_point_term_to_add_eV": {"r²SCAN+rVV10": 0.11}}, {"quantity": "reaction energy, with further reactions", "definition": "The energy of the path's end less that of the reactants apart. It's negative where the step releases energy. The product is the minimum in which this path ends, and may not be the lowest. It isn't that of the equation as written, since other bonds have changed too (in the path's end, Si46–N55 and N48–Si62 parted).", "eV": {"r²SCAN+rVV10": -2.54, "HSE06-D3(BJ)": -2.36, "rev-vdW-DF2": -2.34, "RPBE": -2.09}, "agreement": "The slab's 3 methods with dispersion agree on the sign, and span 0.20 eV, or 8% of r²SCAN+rVV10's value. RPBE, without dispersion, has the same sign as r²SCAN+rVV10.", "zero_point_term_to_add_eV": {"r²SCAN+rVV10": 0.12}}], "notes": ["Where two minima follow each other on the path, the saddle between them wasn't located. They can differ in conformation or in bonding.", "No rate is given, since the barrier or the vibrations that were calculated don't support one."], "states": {"about": "All of these are r²SCAN+rVV10's, unless a key names another method. An atom's number is its place in the cell, and a bonded neighbour is any atom within about 1.3 times the sum of the covalent radii, which at a saddle can be a mere contact. Energies count from the surface before the step, with any arriving gas far away. An imaginary wavenumber is from DFT's curvature along a direction that the optimiser's model gave, so its size is roughly a lower limit. Stiff vibrations are the harmonic ones above 1300 cm⁻¹, of the atoms around the reacting bonds alone. A slab's gap and edges are those of the whole thin slab at its k-points, surface states and underside included, so they aren't the material's own. Where a molecule has no bound empty level, its LUMO is a state of its box. The dipole is the whole cell's, and is positive where its positive end is on top. Bader's charges are from VASP's smooth valence density, in basins that critic2 found, and in tests lay up to 0.23 e from those of our DFT code (about 6% of Si's, and 10% of H's). ", "in_order": [{"state": "the surface before the step", "is": "a minimum", "lengths_Å": {"N68–H92": 2.75, "N91–H92": 1.02, "Si62–N68": 1.71}, "stiff_vibrations_per_cm": [1578, 3393, 3446, 3514, 3546], "bonded_neighbours_Å": {"Si62": "O103 1.64, N68 1.71, N56 1.79, N48 1.86", "N68": "H87 1.01, Si62 1.71, Si46 1.72", "N91": "H93 1.02, H92 1.02, Si61 1.75", "H92": "N91 1.02"}, "bader_charges_e": {"Si62": 3.09, "N68": -1.97, "N91": -1.62, "H92": 0.42}, "gap_eV": {"r²SCAN+rVV10": 3.82, "HSE06-D3(BJ)": 4.48}, "band_edges_from_the_vacuum_eV": {"r²SCAN+rVV10": {"highest_filled": -4.7, "lowest_empty": -0.88}, "HSE06-D3(BJ)": {"highest_filled": -5.35, "lowest_empty": -0.87}}, "dipole_e_Å": 0.36, "angles_deg": {"Si62–N68–Si46": 112}}, {"state": "the arriving gas", "is": "a molecule of H₂O", "lengths_Å": {"O105–H106": 0.96}, "stiff_vibrations_per_cm": [1629, 3778, 3882], "bonded_neighbours_Å": {"O105": "H106 0.96, H107 0.96", "H106": "O105 0.96"}, "bader_charges_e": {"O105": -1.25, "H106": 0.62}, "homo_lumo_gap_eV": {"r²SCAN+rVV10": 7.19, "HSE06-D3(BJ)": 7.95}}, {"state": "the adsorbed complex", "is": "a minimum off the path, the lowest that was found with the gas whole, which may lie at another site", "energy_eV": -0.76, "lengths_Å": {"O105–H106": 0.98, "H106–N100": 1.97, "H107–N72": 2.01}, "stiff_vibrations_per_cm": [1582, 1705, 3333, 3346, 3431, 3446, 3505, 3520], "bonded_neighbours_Å": {"N72": "H90 1.01, Si69 1.75, Si59 1.76", "N100": "H102 1.01, H101 1.02, Si71 1.74", "O105": "H107 0.98, H106 0.98", "H106": "O105 0.98", "H107": "O105 0.98"}, "bader_charges_e": {"N72": -1.95, "N100": -1.64, "O105": -1.32, "H106": 0.63, "H107": 0.64, "sum over the atoms from the gas": -0.06}, "gap_eV": {"r²SCAN+rVV10": 3.89, "HSE06-D3(BJ)": 4.63}, "dipole_e_Å": 0.1}, {"state": "the path's start", "is": "a minimum", "energy_eV": -0.55, "lengths_Å": {"Si62–O105": 3.51, "N91–H106": 5.84, "N68–H92": 2.71, "O105–H106": 0.97, "N91–H92": 1.02, "Si62–N68": 1.71}}, {"state": "saddle 1", "is": "a saddle", "energy_eV": 0.59, "lengths_Å": {"Si62–O105": 3.12, "N91–H106": 4.96, "N68–H92": 1.29, "O105–H106": 0.96, "N91–H92": 1.39, "Si62–N68": 1.79}, "angles_deg": {"H106–O105–Si62": 104, "N68–Si62–O105": 72, "O105–H106–N91": 28, "H92–N91–H106": 50, "N91–H92–N68": 156, "Si62–N68–H92": 90}, "imaginary_wavenumber_per_cm": 1210, "bonded_neighbours_Å": {"Si62": "O103 1.57, N68 1.79, N56 1.80, N48 1.91", "N68": "H87 1.02, H92 1.29, Si46 1.79, Si62 1.79", "N91": "H93 1.02, H104 1.04, Si61 1.76", "H92": "N68 1.29", "O105": "H106 0.96, H107 0.99", "H106": "O105 0.96"}, "bader_charges_e": {"Si62": 3.06, "N68": -1.85, "N91": -1.68, "H92": 0.48, "O105": -1.33, "H106": 0.63, "sum over the atoms from the gas": -0.04}, "gap_eV": {"r²SCAN+rVV10": 3.9, "HSE06-D3(BJ)": 4.69}, "dipole_e_Å": 0.05, "other_bonds_since_the_reactants": "N91–H104 formed, and O103–H104 parted"}, {"state": "intermediate 1", "is": "a minimum", "energy_eV": 0.17, "lengths_Å": {"Si62–O105": 3.13, "N91–H106": 5.39, "N68–H92": 1.03, "O105–H106": 0.96, "N91–H92": 2.68, "Si62–N68": 1.83}, "other_bonds_since_the_reactants": "N91–H104 formed, and O103–H104 parted"}, {"state": "intermediate 2", "is": "a minimum", "energy_eV": 0.16, "lengths_Å": {"Si62–O105": 3.13, "N91–H106": 5.37, "N68–H92": 1.03, "O105–H106": 0.96, "N91–H92": 2.63, "Si62–N68": 1.83}, "other_bonds_since_the_reactants": "N91–H104 formed, and O103–H104 parted"}, {"state": "saddle 2", "is": "a saddle", "energy_eV": 1.87, "lengths_Å": {"Si62–O105": 2.03, "N91–H106": 1.31, "N68–H92": 1.02, "O105–H106": 1.24, "N91–H92": 2.79, "Si62–N68": 1.87}, "angles_deg": {"H106–O105–Si62": 85, "N68–Si62–O105": 74, "O105–H106–N91": 165, "H92–N91–H106": 45, "N91–H92–N68": 112, "Si62–N68–H92": 109}, "imaginary_wavenumber_per_cm": 901, "bonded_neighbours_Å": {"Si62": "O103 1.59, O105 2.03, N56 1.85, N68 1.87, N48 2.09", "N68": "H92 1.02, H87 1.03, Si46 1.78, Si62 1.87", "N91": "H93 1.02, H104 1.03, H106 1.31, Si61 1.82", "H92": "N68 1.02", "O105": "H107 0.97, H106 1.24, Si62 2.03", "H106": "O105 1.24, N91 1.31"}, "bader_charges_e": {"Si62": 3.04, "N68": -1.7, "N91": -1.6, "H92": 0.46, "O105": -1.35, "H106": 0.56, "sum over the atoms from the gas": -0.16}, "gap_eV": {"r²SCAN+rVV10": 3.8, "HSE06-D3(BJ)": 4.43}, "dipole_e_Å": 0.43, "other_bonds_since_the_reactants": "N91–H104 formed, and O103–H104 parted"}, {"state": "the path's end", "is": "a minimum", "energy_eV": -2.54, "lengths_Å": {"Si62–O105": 1.65, "N91–H106": 1.02, "N68–H92": 1.02, "O105–H106": 4.46, "N91–H92": 2.71, "Si62–N68": 1.75}, "stiff_vibrations_per_cm": [1592, 2870, 3209, 3390, 3436, 3489, 3820], "bonded_neighbours_Å": {"Si62": "O103 1.63, O105 1.65, N56 1.72, N68 1.75", "N68": "H92 1.02, Si46 1.74, Si62 1.75", "N91": "H93 1.02, H106 1.02, Si61 1.76", "H92": "N68 1.02", "O105": "H107 0.96, Si62 1.65", "H106": "N91 1.02"}, "bader_charges_e": {"Si62": 3.16, "N68": -1.95, "N91": -1.65, "H92": 0.43, "O105": -1.48, "H106": 0.46, "sum over the atoms from the gas": -0.36}, "gap_eV": {"r²SCAN+rVV10": 4.12, "HSE06-D3(BJ)": 4.8}, "dipole_e_Å": 0.23, "other_bonds_since_the_reactants": "Si46–N48 and N55–H87 formed, and Si46–N55, N48–Si62 and N68–H87 parted"}]}, "structures": {"about": "Positions in Å of the reacting groups and the atoms that hold them, with the vacuum along +z. The minima and saddles are r²SCAN+rVV10's. The slab is periodic in its plane, so two bonded atoms may be printed a cell apart.", "the path's start": "Si46 7.83 -0.51 11.52; N48 7.79 2.44 11.43; N56 4.74 1.27 12.19; Si61 9.42 2.76 12.27; Si62 6.44 1.77 12.49; N68 7.37 0.40 12.90; H87 7.13 -0.19 13.69; N91 8.92 3.11 13.91; H92 8.68 2.24 14.39; H93 9.71 3.49 14.43; O103 6.22 2.80 13.76; H104 7.07 3.24 13.97; O105 4.76 0.46 15.28; H106 3.87 0.34 14.92; H107 5.04 1.33 14.96", "saddle 1": "Si46 7.83 -0.47 11.51; N48 7.81 2.43 11.40; N56 4.73 1.25 12.15; Si61 9.43 2.72 12.22; Si62 6.37 1.90 12.53; N68 7.41 0.50 12.95; H87 7.03 -0.10 13.69; N91 8.83 2.53 13.86; H92 8.25 1.30 13.53; H93 9.55 2.51 14.57; O103 6.21 2.90 13.74; H104 7.95 3.02 14.12; O105 5.37 0.71 15.24; H106 4.42 0.61 15.12; H107 5.58 1.60 14.86", "saddle 2": "Si46 7.81 -0.50 11.40; N48 7.88 2.40 11.46; N56 4.73 1.31 12.37; Si61 9.42 2.77 12.24; Si62 6.37 2.00 12.85; N68 7.24 0.34 12.87; H87 6.60 -0.34 13.30; N91 8.86 3.00 13.96; H92 8.02 0.38 13.52; H93 9.67 3.13 14.57; O103 6.23 3.50 13.37; H104 8.24 3.82 13.95; O105 6.89 1.65 14.78; H106 7.95 2.23 14.49; H107 6.40 2.39 15.17", "the path's end": "Si46 7.73 0.41 11.25; N48 8.14 2.13 11.16; N56 4.57 1.13 12.37; Si61 9.56 2.64 12.15; Si62 5.89 1.13 13.47; N68 7.28 0.23 12.92; H87 7.99 -1.53 13.29; N91 8.94 3.00 13.76; H92 8.06 0.45 13.54; H93 9.23 3.92 14.07; O103 6.26 2.67 13.84; H104 7.25 2.85 13.86; O105 5.43 0.28 14.81; H106 9.37 2.35 14.42; H107 4.66 0.63 15.28"}, "notes_on_the_results": {"doubts": ["By intermediate 1, O103–H104 parted too. The equation doesn't show that, and the energies include it.", "By the path's end, Si46–N55, N48–Si62 and N68–H87 parted too. The equation doesn't show that, and the energies include it."]}, "run_times": ["relaxations with the learned potential PET-MAD and D3(BJ) (104 atoms): 99 s on 8 vCPUs (AMD EPYC).", "r²SCAN+rVV10 relaxation in VASP, with the learned potential PET-MAD choosing the steps, 13 runs (104 to 107 atoms): 175 to 360 s each on 32 vCPUs (AMD EPYC, Intel Xeon).", "r²SCAN+rVV10 single point in VASP, after a rough start in RPBE, 19 runs (104 to 107 atoms): 153 to 240 s each on 32 vCPUs (AMD EPYC, Intel Xeon).", "search for the lowest product with the learned potential PET-MAD and D3(BJ), 3 runs (107 atoms): 525 to 901 s each on 16 vCPUs (AMD EPYC, Intel Xeon).", "search for the step's paths with the learned potential PET-MAD and D3(BJ) (107 atoms): 9,553 s on 16 vCPUs (Intel Xeon).", "starts for a second search with the learned potential PET-MAD and D3(BJ) (107 atoms): 419 s on 8 vCPUs (AMD EPYC).", "searches for saddles and their ends with a learned potential, and not DFT (107 atoms): 193 s on one shared H100.", "r²SCAN+rVV10 relaxation of a molecule in VASP, with the learned potential PET-MAD choosing the steps (3 atoms): 79 s on 8 vCPUs (AMD EPYC).", "r²SCAN+rVV10 single point of a molecule in VASP, after a rough start in RPBE (3 atoms): 91 s on 8 vCPUs (AMD EPYC).", "r²SCAN+rVV10 search for saddles and their ends in VASP, with the learned potential PET-MAD choosing the steps (107 atoms): 5,675 s on 32 vCPUs (AMD EPYC).", "first guesses at the step's saddles with the learned potential PET-MAD and D3(BJ) (107 atoms): 262 s on 16 vCPUs (Intel Xeon).", "relaxations with a learned potential, and not DFT (107 atoms): 50 s on one shared H100.", "rev-vdW-DF2 single point of a molecule in VASP, after a rough start in RPBE (3 atoms): 38 s on 8 vCPUs (Intel Xeon).", "RPBE single point of a molecule in VASP, after a rough start in RPBE (3 atoms): 19 s on 8 vCPUs (Intel Xeon).", "HSE06-D3(BJ) single point of a molecule in VASP, after a rough start in RPBE (3 atoms): 25 s on 8 vCPUs (Intel Xeon).", "rev-vdW-DF2 single point in VASP, after a rough start in RPBE, 5 runs (104 to 107 atoms): 95 to 161 s each on 16 vCPUs (AMD EPYC, Intel Xeon).", "RPBE single point in VASP, after a rough start in RPBE, 5 runs (104 to 107 atoms): 105 to 183 s each on 16 vCPUs (AMD EPYC, Intel Xeon).", "HSE06-D3(BJ) single point in VASP, after a rough start in RPBE, 5 runs (104 to 107 atoms): 184 to 281 s each on 32 vCPUs (AMD EPYC).", "r²SCAN+rVV10 force constants by finite differences in VASP, 5 runs (104 to 107 atoms): 3,804 to 5,766 s each on 32 vCPUs (AMD EPYC).", "r²SCAN+rVV10 force constants by finite differences in VASP (3 atoms): 425 s on 8 vCPUs (Intel Xeon)."]}